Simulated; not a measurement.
{"formula": "Nb14WAl", "space_group": "P4/mmm", "property": "electric field gradients and quadrupole couplings", "method": {"name": "r²SCAN", "program": "dft", "known_error": "In our tests on 74 crystals, 83 quadrupole couplings of various elements lay typically 10% from the measured ones, and within 25% four times in five, though small ones can be far off."}, "notes": ["The gradients are for atoms at rest. Vzz is the tensor's principal value of largest size. A coupling is the size of eQVzz/h, for the isotope's tabulated quadrupole moment Q (Stone, IAEA, INDC(NDS)-0833, 2021). A site's number counts its element's sites in the structure's order.", "Spin–orbit coupling is left out, which can move the gradients at and beside W. In our tests it moved some heavy elements' by next to nothing, and Bi's in Bi₂Se₃ by over half.", "We haven't compared a gradient at W with measurement, so the known error doesn't cover it."], "caution": "Some of these results are doubtful; see the notes after them.", "structure": {"cell": {"a": 6.568, "c": 6.584}, "sites": [["Nb", "1a", 0, 0, 0], ["Nb", "1c", 0.5, 0.5, 0], ["Nb", "2e", 0, 0.5, 0.5], ["Nb", "2f", 0, 0.5, 0], ["Nb", "8r", 0.2459, 0.2459, 0.2513], ["W", "1b", 0, 0, 0.5], ["Al", "1d", 0.5, 0.5, 0.5]], "relaxed_in": "r²SCAN", "starting_structure": "a calculated one from the Alexandria database"}, "values": {"sites": {"Nb1": {"Vzz_1e21_V_per_m2": -1.4, "asymmetry": 0.0, "isotope": "93Nb", "quadrupole_coupling_size_MHz": 10.8, "highest_NQR_line_MHz": 1.8}, "Nb2": {"Vzz_1e21_V_per_m2": 4.46, "asymmetry": 0.0, "isotope": "93Nb", "quadrupole_coupling_size_MHz": 34.5, "highest_NQR_line_MHz": 5.76}, "Nb3": {"Vzz_1e21_V_per_m2": 6.26, "asymmetry": 0.06, "isotope": "93Nb", "quadrupole_coupling_size_MHz": 48.4, "highest_NQR_line_MHz": 8.07}, "Nb4": {"Vzz_1e21_V_per_m2": 1.24, "asymmetry": 0.31, "isotope": "93Nb", "quadrupole_coupling_size_MHz": 9.57, "highest_NQR_line_MHz": 1.58}, "Nb5": {"Vzz_1e21_V_per_m2": 3.28, "asymmetry": 0.97, "isotope": "93Nb", "quadrupole_coupling_size_MHz": 25.3, "highest_NQR_line_MHz": 3.89}, "W": {"Vzz_1e21_V_per_m2": 4.33, "asymmetry": 0.0}, "Al": {"Vzz_1e21_V_per_m2": -0.08, "asymmetry": 0.0, "Vzz_axis": "along c", "isotope": "27Al", "quadrupole_coupling_size_MHz": 0.271, "highest_NQR_line_MHz": 0.081}}}, "ground_state": {"method": "r²SCAN", "program": "dft", "energy_above_hull_meV_per_atom": 31, "magnetic_order": "none"}, "notes_on_the_results": {"notes": ["At Al, a coarser mesh of k-points changes the gradient by 13%.", "By Löwdin's projections, Al's p orbital along the axis of Vzz holds 0.83 electrons, and the two across it 0.82 each on average. These counts move charge from anions to cations, so they compare only between sites with like neighbours, and to about 0.03 electron. In our tests an imbalance of under 0.2 electron followed the gradient poorly.", "At Nb1, Nb2, Nb3, Nb4, Nb5 and W, a coarser mesh of k-points may change the gradient by up to a quarter, or by 0.04 × 10²¹ V/m² where it is small.", "Where the asymmetry is near 1, Vzz's sign and axis say little."]}, "run_times": {"this_property": ["r²SCAN single point with electric field gradients (16 atoms, 640 k-points): 11 s on 16 vCPUs (AMD EPYC).", "r²SCAN single point with electric field gradients (16 atoms, 320 k-points): 66 s on 4 vCPUs (Intel Xeon).", "r²SCAN single point (16 atoms, 686 k-points): 18 s on 16 vCPUs (AMD EPYC).", "Together these used 12 vCPU-minutes."]}}